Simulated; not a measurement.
{"property": "migration barrier of a dopant or an impurity", "host": "Ir", "host_structure": "fcc", "guest": "Au", "defect": "Au on a site of Ir, paired with a vacancy of Ir", "definition": "The highest point of the lowest path that was found on which the guest can travel without end in at least one direction, counted from the defect's lowest form (a form is a relaxed local minimum). As for diffusion in equilibrium, the path needn't pass through that form, though a guest that starts there has to get out of it first. Only paths on which the vacancy stays within 3.9 Å of the guest's site count, so the path has any way that the vacancy needs round the guest as well as their exchange. It leaves out the energy to form the vacancy.", "method": "Plane-wave PAW DFT in our DFT code, on the host's r²SCAN lattice, with the supercell fixed and all atoms free. Forms were relaxed from many starts and joined by climbing-image elastic bands, in r²SCAN at 420 eV, in 108 sites with 2×2×2 k-points. In all it took 7 relaxations and 9 bands in r²SCAN. r²SCAN's barrier is from single points on the deciding structures, at 520 eV with 4×4×4 k-points. It has no spin polarisation. There is no zero-point, thermal, spin–orbit or added dispersion term.", "known_errors": "r²SCAN missed 10 measured activation energies of solutes in Cu and Al by 0.23 eV on average (at worst 0.56 too low). No other host was checked. The search can miss a lower form or path. A second one, with other random starts and twice the effort, moved 3 of 97 barriers by over 0.1 eV. VASP, on the same structures, came within 0.02 eV of 18 r²SCAN barriers of closed-shell defects in hosts with a gap, on average, and 0.11 at worst.", "migration_barrier_eV": {"r2SCAN": 2.74}, "r2SCAN_barrier_is_for_travel": "in all three dimensions", "highest_hop_in_which_the_guest_moves": {"top_over_the_lowest_form_eV": {"r2SCAN": 1.27}, "top_over_its_own_lower_end_in_r2SCAN_as_relaxed_eV": 1.56}, "diffusion_by_thermal_vacancies": {"about": "The activation energy is the formation energy, less the binding (positive if they attract), plus the migration barrier, all in r²SCAN.", "r2SCAN_vacancy_formation_eV": 1.58, "r2SCAN_binding_of_the_lowest_pair_eV": 0.31, "r2SCAN_activation_energy_eV": 4.01}, "directions": {"about": "These are r²SCAN's as relaxed, and those by extent count from form A. Directions and planes are in the conventional cell, and stand for their equivalents, which together may span more dimensions than one path does. All but the lowest had a lighter search, and so are upper bounds.", "r2SCAN_barriers_by_extent_of_travel_eV": {"in all three dimensions": 2.9}}, "path": {"about": "Structures and energies here are r²SCAN's as relaxed, before the final single points, and energies count from form A. A letter stands for all of a form's copies by symmetry, and a hop may be taken either way. Up to five of the lowest forms are listed, with those on the path. Other atoms than those named may lie well off their sites.", "forms": {"A": {"r2SCAN_energy_eV": 0.0, "is": "Au on a site of Ir, with a site of Ir empty 2.7 Å from its own. Nearest to the guest are 11 Ir at 2.71 to 2.88 Å."}, "B": {"r2SCAN_energy_eV": 0.37, "is": "Au on a site of Ir, with a site of Ir empty 3.8 Å from its own. Nearest to the guest are 12 Ir at 2.75 to 2.77 Å."}}, "hops": [{"hop": 1, "between": ["A", "B"], "largest_moves": "Ir by 2.6 Å", "r2SCAN_energies_along_it_eV": [0.0, 0.55, 2.26, 2.9, 2.5, 1.74, 0.9, 0.37], "is_the_highest": true}, {"hop": 2, "between": ["A", "A"], "largest_moves": "Au by 2.5 Å", "r2SCAN_energies_along_it_eV": [0.0, 0.43, 1.31, 1.56, 1.32, 0.44, 0.0]}], "a_sequence_of_hops_that_repeats": [1, 1, 2], "at_the_highest_saddle": "Nearest to the guest are 12 Ir at 2.72 to 2.95 Å."}, "r2SCAN_as_relaxed_by_sites_in_the_supercell_eV": {"108": 2.9}, "structures": {"about": "The cells are the host's r²SCAN ones. The atoms are those within 4.5 Å of the guest, in Å from it, as r²SCAN relaxed them. The saddle needn't lie beside the lowest form.", "space_group": "Fm-3m (225)", "conventional_cell_ang": [[3.844, 0.0, 0.0], [0.0, 3.844, 0.0], [0.0, 0.0, 3.844]], "supercell_ang": [[0.0, 0.0, 11.533], [11.533, 0.0, 0.0], [0.0, 11.533, 0.0]], "lowest_form": ["Au 0.00 0.00 0.00", "Ir 1.88 -0.07 1.95", "Ir -0.07 1.88 1.95", "Ir 1.88 -0.07 -1.95", "Ir -0.07 1.88 -1.95", "Ir 1.87 -2.01 0.00", "Ir -2.01 1.87 0.00", "Ir -0.09 -2.02 -1.93", "Ir -2.02 -0.09 -1.93", "Ir -0.09 -2.02 1.93", "Ir -2.02 -0.09 1.93", "Ir -2.03 -2.03 0.00", "Ir 3.73 -0.06 0.00", "Ir -0.06 3.73 0.00", "Ir -0.09 -0.09 3.83", "Ir -0.09 -0.09 -3.83", "Ir -0.08 -3.92 0.00", "Ir -3.92 -0.08 0.00"], "highest_saddle": ["Au 0.00 0.00 0.00", "Ir -0.10 1.88 -1.96", "Ir -0.10 1.88 1.96", "Ir 1.91 -1.96 0.00", "Ir 1.84 -0.11 -2.05", "Ir 1.84 -0.11 2.05", "Ir -2.04 1.87 0.00", "Ir -0.09 -2.02 -1.94", "Ir -0.09 -2.02 1.94", "Ir -2.05 -0.09 -1.93", "Ir -2.05 -0.09 1.93", "Ir -2.04 -2.04 0.00", "Ir 2.79 0.97 0.00", "Ir -0.09 3.73 0.00", "Ir -0.11 -0.09 -3.85", "Ir -0.11 -0.09 3.85", "Ir -0.10 -3.91 0.00", "Ir -3.96 -0.09 0.00"]}, "warnings_in_any_run_including_those_set_aside": {"cutoff_below_recommended": "The cutoff of 420 eV is below the recommended 500 eV."}, "run_times": ["a stretch of the search, which is many r²SCAN relaxations and elastic bands, in our DFT code, 2 runs (107 atoms): 2,742 to 6,455 s each on 16 vCPUs (AMD EPYC).", "r²SCAN single point, at the higher cutoff and on the finer mesh, in our DFT code, 4 runs (107 atoms): 389 to 441 s each on 16 vCPUs (AMD EPYC).", "r²SCAN relaxation and single point of a cell without the pair, in our DFT code, 3 runs (107 to 108 atoms): 458 to 623 s each on 16 vCPUs (AMD EPYC)."]}